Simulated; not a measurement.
{"series": "Exchange of X in SiMeX3 with H2O, in the gas", "what_changes": "the ligand X", "about": "These values are gathered from the members' own records, and the series may have further members that aren't given here. A pair of members is compared in the methods that have both. The methods disagree on it if two put it in opposite orders, each by more than any stated margin, and it's otherwise too close to tell if one is within that margin. Signs are counted likewise. A percentage is null where the mean size is within the margin. Agreement between methods doesn't show that they're right.", "quantities": [{"quantity": "the reaction's enthalpy at 298 K, in kJ/mol", "methods_and_checks": ["Single points, in Gaussian bases, on PBE0-D3(BJ) structures, with shared vibrational and spin–orbit terms. CCSD(T) is in a triple-zeta basis, with MP2's correction to quadruple zeta. A member may never have been made. The check that follows covers only the members that are marked as within it. On 30 measured exchange enthalpies (nearly all the mean, per ligand, of replacing all of a centre's halides, methyls or hydrides with HF or water), ωB97M-V is off by a mean of 5 kJ/mol (11%), and passes the marks that were set beforehand."], "members": [{"member": "SiH3Me (X = H)", "note": "It's within the check.", "ωB97M-V": -79.7, "PBE0-D3(BJ)": -71.8, "r²SCAN-D4": -83.6, "ωB97M(2)": -78.8, "CCSD(T)": -80.3}, {"member": "SiMeCl3 (X = Cl)", "note": "It's within the check.", "ωB97M-V": -16.9, "PBE0-D3(BJ)": -11.4, "r²SCAN-D4": -17.7, "ωB97M(2)": -17.5, "CCSD(T)": -18.7}, {"member": "SiMe(NMe2)3 (X = NMe2, dimethylamido)", "ωB97M-V": -42.4, "PBE0-D3(BJ)": -40.6, "r²SCAN-D4": -47.5, "ωB97M(2)": -43.0, "CCSD(T)": -42.2}, {"member": "SiMe(OMe)3 (X = OMe, methoxo)", "ωB97M-V": 1.6, "PBE0-D3(BJ)": 0.8, "r²SCAN-D4": 0.6, "ωB97M(2)": 1.9, "CCSD(T)": 3.1}], "agreement": {"margin": 4.0, "all methods": {"on_each_member's_sign": {"agree": 3, "disagree": 0, "too_close_to_tell": 1}, "on_each_pair's_order": {"agree": 6, "disagree": 0}}, "PBE0-D3(BJ) against ωB97M-V": {"on_each_member's_sign": {"agree": 3, "disagree": 0, "too_close_to_tell": 1}, "on_each_pair's_order": {"agree": 6, "disagree": 0}, "mean_difference": 3.6, "mean_absolute_difference_as_percent_of_the_mean_size": 11.4, "mean_absolute_difference_in_changes_between_members_as_percent_of_their_mean_size": 11.1}, "r²SCAN-D4 against ωB97M-V": {"on_each_member's_sign": {"agree": 3, "disagree": 0, "too_close_to_tell": 1}, "on_each_pair's_order": {"agree": 6, "disagree": 0}, "mean_difference": -2.7, "mean_absolute_difference_as_percent_of_the_mean_size": 7.7, "mean_absolute_difference_in_changes_between_members_as_percent_of_their_mean_size": 5.9}, "ωB97M(2) against ωB97M-V": {"on_each_member's_sign": {"agree": 3, "disagree": 0, "too_close_to_tell": 1}, "on_each_pair's_order": {"agree": 6, "disagree": 0}, "mean_difference": 0.0, "mean_absolute_difference_as_percent_of_the_mean_size": 1.7, "mean_absolute_difference_in_changes_between_members_as_percent_of_their_mean_size": 2.0}, "CCSD(T) against ωB97M-V": {"on_each_member's_sign": {"agree": 3, "disagree": 0, "too_close_to_tell": 1}, "on_each_pair's_order": {"agree": 6, "disagree": 0}, "mean_difference": -0.175, "mean_absolute_difference_as_percent_of_the_mean_size": 2.9, "mean_absolute_difference_in_changes_between_members_as_percent_of_their_mean_size": 4.0}}}, {"quantity": "the saddle point's enthalpy over the separate reactants at 298 K, in kJ/mol", "methods_and_checks": ["Single points, in Gaussian bases, on PBE0-D3(BJ) structures, with shared vibrational and spin–orbit terms. CCSD(T) is in a triple-zeta basis, with MP2's correction to quadruple zeta. A member may never have been made. The check that follows covers only the members that are marked as within it. A check on 9 measured activation energies (of β-hydride elimination from alkyls of B, Al and Ga, and of the decay of SiH4, Si2H6 and GeH4) missed its marks, as only 5 gave a saddle in PBE0. With ωB97M-V added for such saddles, 9 of the same cases give one, and ωB97M-V is off by a mean of 10 kJ/mol (6.3%), and most on Si2H6, whose saddle lies under its products. Its changes between like molecules are 83% off, and too few are clear for a verdict. Any complex of the two reactants isn't calculated here. Where a Lewis acid meets a base such as NH3 or H2O, the barrier from their complex can be higher by 100 kJ/mol or more."], "members": [{"member": "SiH3Me (X = H)", "ωB97M-V": 148.5, "PBE0-D3(BJ)": 139.8, "r²SCAN-D4": 134.2, "ωB97M(2)": 156.0, "CCSD(T)": 159.1}, {"member": "SiMeCl3 (X = Cl)", "ωB97M-V": 74.4, "PBE0-D3(BJ)": 71.3, "r²SCAN-D4": 67.6, "ωB97M(2)": 81.1, "CCSD(T)": 84.1}, {"member": "SiMe(NMe2)3 (X = NMe2, dimethylamido)", "ωB97M-V": 89.9, "PBE0-D3(BJ)": 87.4, "r²SCAN-D4": 80.4, "ωB97M(2)": 91.5, "CCSD(T)": 93.1}, {"member": "SiMe(OMe)3 (X = OMe, methoxo)", "ωB97M-V": 92.4, "PBE0-D3(BJ)": 88.7, "r²SCAN-D4": 83.1, "ωB97M(2)": 96.5, "CCSD(T)": 98.7}], "agreement": {"margin": 4.0, "all methods": {"on_each_member's_sign": {"agree": 4, "disagree": 0}, "on_each_pair's_order": {"agree": 5, "disagree": 0, "too_close_to_tell": 1}}, "PBE0-D3(BJ) against ωB97M-V": {"on_each_member's_sign": {"agree": 4, "disagree": 0}, "on_each_pair's_order": {"agree": 5, "disagree": 0, "too_close_to_tell": 1}, "mean_difference": -4.5, "mean_absolute_difference_as_percent_of_the_mean_size": 4.4, "mean_absolute_difference_in_changes_between_members_as_percent_of_their_mean_size": 8.5}, "r²SCAN-D4 against ωB97M-V": {"on_each_member's_sign": {"agree": 4, "disagree": 0}, "on_each_pair's_order": {"agree": 5, "disagree": 0, "too_close_to_tell": 1}, "mean_difference": -9.98, "mean_absolute_difference_as_percent_of_the_mean_size": 9.8, "mean_absolute_difference_in_changes_between_members_as_percent_of_their_mean_size": 10.1}, "ωB97M(2) against ωB97M-V": {"on_each_member's_sign": {"agree": 4, "disagree": 0}, "on_each_pair's_order": {"agree": 5, "disagree": 0, "too_close_to_tell": 1}, "mean_difference": 4.97, "mean_absolute_difference_as_percent_of_the_mean_size": 4.9, "mean_absolute_difference_in_changes_between_members_as_percent_of_their_mean_size": 9.0}, "CCSD(T) against ωB97M-V": {"on_each_member's_sign": {"agree": 4, "disagree": 0}, "on_each_pair's_order": {"agree": 5, "disagree": 0, "too_close_to_tell": 1}, "mean_difference": 7.45, "mean_absolute_difference_as_percent_of_the_mean_size": 7.4, "mean_absolute_difference_in_changes_between_members_as_percent_of_their_mean_size": 11.4}}}]}